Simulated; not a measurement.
{"formula": "Sr2BiScO6", "space_group": "R-3", "property": "band gap under pressure", "method": {"name": "r²SCAN, from cells of slightly less and more volume with the shape and atoms relaxed, at 0 K", "program": "dft", "known_error": "In our tests of r²SCAN on nine mostly stiff crystals without moments, the gap's dE/d ln V was on average 1.0 eV from the measured one and its dE/dP 7 meV per GPa, though a soft crystal's error per GPa can be many times that."}, "notes": ["The slopes leave out spin–orbit coupling, which can change them.", "The remaining notes are on the crystal's structure and ground state.", "The gap in r²SCAN is typically 20 to 30% too narrow, by our tests."], "caution": "Some of these results are doubtful; see the notes after them.", "values": {"gap_slope_with_pressure_meV_per_GPa": 50.6, "gap_slope_with_log_volume_eV": -7.12, "least_direct_gap_slope_with_log_volume_eV": -7.12, "hydrostatic_bulk_modulus_GPa": 141}, "structure": {"cell": {"a": 5.833, "c": 14.091}, "sites": [["Sr", "6c", 0, 0, 0.2496], ["Bi", "3a", 0, 0, 0], ["Sc", "3b", 0, 0, 0.5], ["O", "18f", -0.0012, 0.4322, 0.2496]], "relaxed_in": "r²SCAN", "starting_structure": "a calculated one from the Alexandria database"}, "ground_state": {"method": "r²SCAN", "program": "dft", "energy_above_hull_meV_per_atom": 8, "band_gap_eV": 2.71, "band_gap_with_spin_orbit_eV": 2.75, "magnetic_order": "none"}, "notes_on_the_results": {"notes": ["With 2% less and more volume (steps of 0.02 in ln V), and the shape and atoms relaxed, the pressure changes by +2.94 and −2.69 GPa, which is a bulk modulus of 141 GPa. Each 1% of volume changes a by 0.29% and c by 0.41%.", "The r²SCAN gap changes by +143 meV when squeezed and by −142 meV when stretched, so dE/d ln V is −7.12 eV and dE/dP is 50.6 meV per GPa.", "The gap stays direct, so the least direct gap has nearly the same slope.", "Its elastic constants didn't settle whether the structure is mechanically stable, and these results are for it with its symmetry kept.", "The remaining notes are on the crystal's structure and ground state.", "The crystal lies 8 meV per atom above another structure of this formula, one from Alexandria in space group P2_1/c."]}, "run_times": {"this_property": ["r²SCAN relaxation in a fixed cell, 5 runs (10 atoms, 7×7×7 k-mesh): from 6 s (2 steps) to 12 s (3 steps) on 16 vCPUs (AMD EPYC), summing to 43 s.", "r²SCAN single point with band energies, 3 runs (10 atoms, 4×4×4 k-mesh, bands at 44 k-points): 9 to 11 s each on 4 vCPUs (AMD EPYC), summing to 31 s.", "Together these used 14 vCPU-minutes."]}}